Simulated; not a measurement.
{"material": "amorphous SiO₂/largely crystalline HfO₂ with an oxide layer of 75% Eu and 25% Ga", "family": "dipole layers between amorphous silica and largely crystalline hafnia", "design": {"dopant": "Ga", "codopant": "Eu", "share": 75}, "added_cations_1e14_per_cm2": {"Eu": 5.44, "Ga": 1.81}, "method": "Learned potentials made this structure. NEP89 quenched the two films, and PET-MAD relaxed them, and then, with every mass set to 25 u, melted the middle of the stack at 5000 K, held it at 3200 K for 4.5 ps, cooled it to 1400 K in 9 ps and then to 100 K, and relaxed it. r²SCAN in VASP at 420 eV (PAW, Γ point, dipole correction) then relaxed it for up to 12 steps, towards 0.12 eV/Å. Atoms tagged 0 stayed where the potentials put them, and those tagged 2 moved as one body. A threshold shift is the vacuum step of a blank, which is the same stack with a layer of HfO₂, less this stack's. The learned potential is poor for open 4f shells, so it melted Y in place of Eu, and only the DFT relaxation tells the two apart. There Eu is trivalent, with its 4f electrons held in the core, so their levels are left out of the gap. Our DFT code has no PAW file of Eu, Gd or Yb with 4f in the core, so VASP calculated these cells. The undoped ones are our DFT code's.", "check_against_measurements": "This method missed its check: for six elements, differences between mean shifts were 0.32 V off, where 0.25 was allowed and predicting no change gives 0.44. That supports a large change's direction, and not its size. The other quantities are unchecked. No measured shift was compared for Eu. No measured shift was compared for Ga.", "limits": "There is no silicon channel, gate metal or fixed charge, and the layer was put at the interface by hand. The potentials have no explicit long-range electrostatics. PET-MAD's energies favour large dipoles more than r²SCAN's do, so it probably exaggerates differences between layers. The slab's free faces can set its gap. The melt's height is fixed by an assumed volume for each oxide, which the added thickness mostly repeats.", "note": "This is one small glass. Its step scatters from glass to glass by 0.6 to 1.2 V, depending on the layer, so only the mean of many is a prediction. A state's shares are of its weight inside VASP's PAW spheres, and another division would give other shares.", "zero_of_the_shifts": "The blank only adds HfO₂ to HfO₂, which should shift nothing, yet its vacuum step lies 0.26 ± 0.05 V from that of the stack with no layer, for an unknown cause. So the zero of these shifts is unsure by about that much, and those from the blank were mostly more negative than the measured ones.", "threshold_shift_of_all_cells_V": {"mean": -0.338, "standard_error": 0.074, "cells": 128, "mean_from_the_stack_with_no_layer": -0.073}, "r2SCAN": {"vacuum_step_hafnia_less_silica_eV": 0.709, "slab_gap_eV": 3.787, "highest_filled_state_shares": {"Si": 0.0, "O": 0.92, "Hf": 0.07, "Eu": 0.02, "Ga": 0.0}, "lowest_empty_state_shares": {"Si": 0.06, "O": 0.36, "Hf": 0.15, "Eu": 0.2, "Ga": 0.23}, "threshold_shift_V": -1.105, "largest_force_left_eV_per_angstrom": 0.085, "dopants": {"Eu": {"effective_coordination_number": 5.63, "oxygen_bond_angstrom": 2.337, "share_of_its_oxygens_on_Si": 0.45, "share_of_its_oxygens_on_Hf": 0.66}, "Ga": {"effective_coordination_number": 3.83, "oxygen_bond_angstrom": 1.846, "share_of_its_oxygens_on_Si": 0.57, "share_of_its_oxygens_on_Hf": 0.29}}, "Si_O_Si_bridges": 40, "oxygens_on_one_Si": 16, "O_O_bonds": 0}, "structure_from_the_learned_potentials": {"cell_angstrom": [10.5, 10.5, 30.0], "elements": "Si O O Si Si Si Si O O Si Si O Si O O O O O O Si O O Si O O O O Si O Si O Si O O O O O O Si O O O Si O Si O Si Si O Si O Si Si O O Si O O O O O O O Si O Si O O O O O O O O O O Hf O O O O O O Hf Hf O Hf Hf Hf Hf O Hf O O Hf Hf Hf O O O O O O Hf Hf O O O O O O O Hf O O Hf O O O O O Hf O Hf O O O O O O O Hf O Hf O Hf Hf O O O Hf O Hf Hf O Eu Eu O O O O O Eu Eu Eu Eu Ga O O O O O Ga O", "tags": "11100111110010101000110110011010100010101011100001110010100110110111010111121121121111111211121121112122112111212211122121112212122112112111221111111111111111111111", "positions_angstrom": [[3.362, 10.398, 13.536], [4.232, 4.44, 10.604], [2.062, 10.37, 10.693], [3.596, 3.694, 6.536], [5.059, 10.08, 8.356], [8.789, 3.183, 11.799], [3.302, 7.364, 13.444], [0.056, 10.326, 12.23], [10.442, 7.465, 13.037], [10.405, 6.981, 11.506], [6.963, 6.134, 8.124], [6.933, 4.547, 8.414], [0.582, 9.792, 10.784], [4.485, 0.013, 5.146], [7.73, 3.721, 10.734], [4.47, 0.942, 7.66], [0.973, 3.91, 14.566], [0.477, 1.61, 7.803], [4.698, 9.013, 7.208], [1.615, 8.083, 6.995], [3.633, 6.596, 12.042], [10.101, 5.617, 9.252], [4.222, 6.594, 6.489], [9.129, 3.88, 13.185], [8.645, 1.618, 12.19], [10.227, 4.294, 7.145], [6.672, 10.283, 8.523], [3.557, 0.414, 10.683], [5.302, 4.816, 13.139], [5.058, 1.201, 6.143], [5.153, 2.62, 16.515], [3.952, 9.093, 5.744], [10.119, 10.468, 9.659], [4.401, 7.62, 5.208], [2.312, 8.982, 5.786], [0.42, 6.954, 6.923], [2.744, 8.89, 13.287], [8.428, 6.353, 7.421], [4.288, 3.188, 9.576], [5.656, 6.439, 7.231], [0.551, 8.187, 10.628], [4.059, 3.789, 8.084], [2.261, 4.806, 14.221], [3.41, 1.948, 10.183], [7.157, 3.237, 9.298], [4.502, 2.638, 5.692], [7.608, 0.792, 7.624], [0.862, 3.185, 7.62], [8.03, 2.126, 8.495], [7.422, 7.588, 10.996], [10.254, 3.283, 10.957], [0.442, 4.547, 10.152], [9.959, 5.845, 7.662], [2.048, 3.235, 6.52], [7.697, 9.236, 11.264], [10.395, 0.1, 8.057], [6.91, 7.091, 9.492], [1.39, 3.783, 9.047], [3.802, 5.15, 5.888], [4.401, 9.878, 9.781], [4.238, 0.213, 12.159], [8.996, 0.065, 7.195], [9.557, 4.089, 17.504], [4.086, 5.012, 12.103], [0.916, 9.347, 7.796], [6.746, 2.686, 16.243], [5.758, 2.523, 9.618], [6.406, 7.324, 12.207], [6.688, 1.162, 6.308], [0.82, 5.619, 11.329], [2.917, 7.122, 7.404], [4.695, 7.431, 14.315], [1.382, 9.222, 18.442], [2.453, 0.332, 16.641], [1.378, 3.536, 20.32], [6.731, 0.187, 24.854], [8.156, 4.407, 19.176], [2.396, 1.158, 13.783], [8.661, 5.963, 23.214], [2.782, 3.415, 17.675], [4.319, 0.302, 18.386], [9.925, 3.923, 22.473], [7.3, 2.701, 17.808], [8.188, 0.898, 19.035], [9.522, 7.798, 14.672], [7.249, 6.272, 19.159], [0.875, 7.525, 17.298], [6.077, 5.727, 14.762], [0.09, 2.288, 21.398], [5.259, 5.763, 23.724], [6.578, 8.325, 20.855], [5.652, 2.236, 21.821], [9.147, 9.987, 20.132], [3.571, 9.354, 23.682], [5.222, 6.66, 20.221], [10.301, 5.82, 21.878], [7.598, 7.541, 22.508], [3.979, 2.537, 20.631], [10.42, 1.522, 15.139], [4.297, 5.201, 19.119], [6.643, 4.764, 24.698], [2.184, 6.424, 14.148], [0.363, 7.464, 22.978], [5.491, 9.806, 23.664], [0.838, 3.778, 18.436], [6.484, 9.014, 15.834], [7.405, 2.63, 22.764], [6.566, 3.788, 20.238], [4.829, 8.19, 18.922], [6.233, 6.046, 21.96], [1.983, 2.426, 22.599], [9.195, 7.569, 21.061], [2.735, 0.498, 22.426], [6.057, 7.834, 23.834], [1.48, 5.679, 18.002], [8.19, 8.111, 19.293], [7.148, 4.067, 15.486], [6.376, 0.219, 22.047], [4.617, 4.05, 22.701], [9.786, 5.16, 20.008], [3.504, 6.494, 24.226], [2.864, 3.926, 21.736], [3.346, 4.491, 15.38], [0.408, 0.356, 16.588], [8.54, 9.22, 23.125], [9.884, 0.755, 22.569], [1.272, 0.719, 20.738], [8.896, 2.35, 24.803], [2.933, 7.437, 16.799], [1.832, 5.589, 22.192], [4.451, 1.24, 23.25], [2.322, 0.319, 19.017], [8.917, 0.285, 17.207], [8.173, 0.879, 23.685], [9.532, 7.706, 18.005], [10.147, 9.318, 21.907], [8.297, 4.006, 23.899], [9.182, 2.477, 19.93], [5.321, 5.908, 16.542], [10.434, 6.408, 15.748], [2.454, 7.622, 22.982], [1.45, 9.553, 22.73], [5.455, 9.895, 19.972], [3.488, 5.512, 17.256], [3.619, 10.239, 20.792], [6.122, 9.0, 13.575], [0.48, 2.082, 13.226], [7.924, 6.533, 14.682], [4.472, 10.307, 14.689], [2.808, 4.197, 12.795], [8.834, 6.789, 11.19], [7.205, 1.461, 15.327], [5.062, 2.952, 18.795], [9.374, 4.551, 15.317], [4.44, 9.073, 16.829], [3.209, 2.184, 15.797], [7.717, 10.327, 15.874], [8.332, 9.59, 14.053], [7.047, 9.682, 18.591], [3.773, 7.261, 21.478], [0.232, 8.978, 15.81], [0.832, 1.636, 18.184], [8.718, 10.305, 12.319], [6.323, 1.304, 19.89]]}, "structure_after_r2SCAN": {"cell_angstrom": [10.5, 10.5, 30.0], "elements": "Si O O Si Si Si Si O O Si Si O Si O O O O O O Si O O Si O O O O Si O Si O Si O O O O O O Si O O O Si O Si O Si Si O Si O Si Si O O Si O O O O O O O Si O Si O O O O O O O O O O Hf O O O O O O Hf Hf O Hf Hf Hf Hf O Hf O O Hf Hf Hf O O O O O O Hf Hf O O O O O O O Hf O O Hf O O O O O Hf O Hf O O O O O O O Hf O Hf O Hf Hf O O O Hf O Hf Hf O Eu Eu O O O O O Eu Eu Eu Eu Ga O O O O O Ga O", "tags": "11100111110010101000110110011010100010101011100001110010100110110111010111121121121111111211121121112122112111212211122121112212122112112111221111111111111111111111", "positions_angstrom": [[3.208, 10.212, 13.516], [4.197, 4.325, 10.632], [2.009, 10.276, 10.668], [3.596, 3.694, 6.536], [5.059, 10.08, 8.356], [8.71, 3.098, 11.761], [3.118, 7.202, 13.412], [-0.047, 10.222, 12.214], [10.202, 7.39, 13.087], [10.288, 6.91, 11.557], [6.963, 6.134, 8.124], [6.933, 4.547, 8.414], [0.525, 9.708, 10.786], [4.485, 0.013, 5.146], [7.633, 3.689, 10.746], [4.47, 0.942, 7.66], [0.937, 3.687, 14.648], [0.477, 1.61, 7.803], [4.698, 9.013, 7.208], [1.615, 8.083, 6.995], [3.518, 6.446, 12.026], [10.122, 5.62, 9.244], [4.222, 6.594, 6.489], [9.035, 3.715, 13.196], [8.548, 1.514, 12.091], [10.227, 4.294, 7.145], [6.672, 10.283, 8.523], [3.502, 0.33, 10.689], [5.209, 4.719, 13.191], [5.058, 1.201, 6.143], [4.813, 2.256, 16.474], [3.952, 9.093, 5.744], [10.1, 10.422, 9.646], [4.401, 7.62, 5.208], [2.312, 8.982, 5.786], [0.42, 6.954, 6.923], [2.583, 8.724, 13.184], [8.428, 6.353, 7.421], [4.254, 3.12, 9.565], [5.656, 6.439, 7.231], [0.471, 8.101, 10.67], [4.059, 3.789, 8.084], [2.163, 4.651, 14.234], [3.388, 1.859, 10.158], [7.122, 3.224, 9.285], [4.502, 2.638, 5.692], [7.608, 0.792, 7.624], [0.862, 3.185, 7.62], [8.03, 2.126, 8.495], [7.337, 7.507, 10.964], [10.145, 3.246, 10.884], [0.397, 4.513, 10.16], [9.959, 5.845, 7.662], [2.048, 3.235, 6.52], [7.61, 9.141, 11.192], [10.395, 0.1, 8.057], [6.854, 7.091, 9.445], [1.39, 3.783, 9.047], [3.802, 5.15, 5.888], [4.379, 9.841, 9.764], [4.151, 0.074, 12.174], [8.996, 0.065, 7.195], [9.252, 3.642, 17.579], [4.011, 4.88, 12.134], [0.916, 9.347, 7.796], [6.405, 2.435, 16.285], [5.733, 2.474, 9.558], [6.283, 7.209, 12.119], [6.688, 1.162, 6.308], [0.713, 5.548, 11.387], [2.917, 7.122, 7.404], [4.485, 7.273, 14.325], [0.93, 8.956, 18.399], [2.118, 0.096, 16.687], [0.973, 2.967, 20.412], [6.288, -0.446, 24.912], [7.755, 3.797, 19.281], [2.222, 0.957, 13.688], [8.218, 5.331, 23.272], [2.35, 3.222, 17.61], [3.985, -0.229, 18.473], [9.482, 3.29, 22.531], [6.892, 2.358, 17.869], [7.783, 0.277, 19.157], [9.186, 7.567, 14.706], [6.882, 5.664, 19.236], [0.517, 7.229, 17.328], [5.757, 5.563, 14.943], [-0.326, 1.666, 21.451], [4.816, 5.131, 23.782], [6.173, 7.716, 20.915], [5.21, 1.63, 21.894], [8.716, 9.362, 20.215], [3.129, 8.722, 23.74], [4.824, 6.094, 20.318], [9.866, 5.189, 21.964], [7.155, 6.909, 22.566], [3.532, 1.943, 20.681], [10.288, 1.326, 15.291], [4.003, 4.715, 19.085], [6.201, 4.132, 24.756], [1.98, 6.258, 14.082], [-0.079, 6.832, 23.036], [5.048, 9.173, 23.722], [0.494, 3.496, 18.565], [6.422, 8.776, 15.726], [6.962, 1.997, 22.822], [6.16, 3.219, 20.343], [4.408, 7.627, 19.046], [5.795, 5.432, 22.026], [1.54, 1.794, 22.657], [8.759, 6.933, 21.135], [2.293, -0.134, 22.485], [5.614, 7.201, 23.892], [1.154, 5.423, 18.135], [7.795, 7.494, 19.354], [6.767, 3.906, 15.673], [5.934, -0.414, 22.105], [4.174, 3.418, 22.759], [9.45, 4.547, 20.05], [3.062, 5.862, 24.284], [2.411, 3.297, 21.839], [3.297, 4.443, 15.395], [0.125, 0.078, 16.752], [8.097, 8.588, 23.183], [9.441, 0.122, 22.627], [0.885, 0.139, 20.806], [8.453, 1.718, 24.862], [2.521, 7.149, 16.807], [1.389, 4.957, 22.25], [4.009, 0.608, 23.308], [2.008, -0.096, 19.107], [8.582, 0.021, 17.306], [7.731, 0.247, 23.743], [9.195, 7.183, 18.109], [9.699, 8.679, 22.0], [7.855, 3.374, 23.957], [8.724, 1.857, 20.03], [4.966, 6.054, 16.682], [10.172, 6.169, 15.71], [2.012, 6.99, 23.04], [1.007, 8.921, 22.788], [5.056, 9.322, 20.056], [3.138, 5.275, 17.336], [3.226, 9.665, 20.85], [5.93, 8.897, 13.483], [0.26, 1.883, 13.298], [7.608, 6.299, 14.75], [4.249, 10.071, 14.714], [2.735, 4.047, 12.814], [8.741, 6.694, 11.144], [7.057, 1.344, 15.302], [4.661, 2.43, 18.828], [9.108, 4.265, 15.419], [4.376, 8.497, 16.852], [2.77, 1.965, 15.776], [7.564, 10.177, 15.796], [8.182, 9.484, 13.982], [6.65, 9.069, 18.634], [3.323, 6.626, 21.532], [-0.245, 8.735, 15.93], [0.574, 1.304, 18.351], [8.606, 10.189, 12.273], [5.949, 0.727, 19.972]]}, "run_times": ["melt and quench of 2 cells with the learned potential PET-MAD, 64 runs (164 atoms): 2,820 to 4,438 s each on 4 vCPUs (AMD EPYC, Intel Xeon).", "r²SCAN relaxation in VASP, 128 runs (164 atoms): 998 to 4,667 s each on 16 vCPUs (AMD EPYC, Intel Xeon).", "HSE06 single point in VASP, 4 runs (164 atoms): 1,735 to 1,908 s each on 16 vCPUs (AMD EPYC, Intel Xeon)."]}